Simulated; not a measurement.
{"formula": "Ag2Se", "space_group": "Cmcm", "property": "optical response and colour of a metal", "method": {"name": "r²SCAN", "program": "dft", "known_error": "In our tests on 21 metals, its reflectance near 633 nm missed the measured one by 4 percentage points in the median, but by 19 to 28 in copper, TiN and AuAl₂, and in an earlier test by 38 in VN."}, "notes": ["The spectrum is that of independent particles, without local fields or spin–orbit coupling. The free electrons' damping isn't calculated, but taken as 0.1 eV. The transitions between bands are smeared by 0.1 eV, and their lifetimes, which would smooth peaks and dips, are left out.", "A reflectance is a flat surface's at normal incidence, and the colour is that of its mirror reflection in daylight. They and ε are means over polarisations. The film is free-standing and has that mean ε, and the sunlight is AM1.5G. The sphere is far smaller than the wavelength, and a value for a range is a mean over photon energy.", "r²SCAN puts the filled d bands of Ag too high, so any transitions from them begin too low, in a true metal by some tenths of an eV.", "The lowest plasmon is taken as the first energy at which ε₁ rises through zero with an ε₂ under 2, or under 5 if that zero is sharp. The strongest peak of energy loss can lie far higher. Over 8 eV ε₁ often grazes zero, so the plasmon can be many eV wide, and another zero could have counted. Its energy hasn't been tested against measurement.", "The remaining notes are on the crystal's structure and ground state.", "r²SCAN puts Cu's and Ag's filled d levels too high, so such a compound's gap is typically 0.6 to 1.1 eV too narrow, and can close."], "values": {"unscreened_plasma_energy_of_free_electrons_eV": 1.69, "least_unscreened_plasma_energy_over_polarisations_eV": 0.98, "polarisation_of_plasmon_and_onset": "along c", "lowest_plasmon_eV": 12.03, "interband_onset_eV": 0.4, "reflectance_percent": {"450 nm": 41, "550 nm": 36, "633 nm": 37, "650 nm": 37}, "permittivity_at_633_nm": {"ε1": 12, "ε2": 9.5}, "interband_ε2": {"0.5 eV": 1.1, "0.75 eV": 3.7, "1 eV": 7.4, "1.25 eV": 8.8, "1.5 eV": 8.3, "2 eV": 9.7, "3 eV": 12, "5 eV": 9.0}, "colour_CIELAB": {"L*": 67, "a*": 2, "b*": -4, "C*": 5}, "sunlight_absorbed_by_an_opaque_piece_percent": 63, "daylight_through_a_10_nm_film_percent": 37, "width_of_hyperbolic_range_eV": 0.11, "absorption_of_a_small_sphere_in_water_um2_per_um3": {"400 to 700 nm": 9.3, "700 to 1350 nm": 3.9}, "mean_interband_ε2_from_800_to_2500_nm": 6.3}, "structure": {"cell": {"a": 3.977, "b": 13.647, "c": 4.254}, "sites": [["Ag", "4c", 0, 0.0747, 0.25], ["Ag", "4c", 0, 0.7417, 0.25], ["Se", "4c", 0, 0.3913, 0.25]], "relaxed_in": "r²SCAN", "starting_structure": "a calculated one from the Materials Cloud three-dimensional crystals database, as copied in the data set Massive Atomic Diversity"}, "ground_state": {"method": "r²SCAN", "program": "dft", "energy_above_hull_meV_per_atom": 51, "magnetic_order": "none"}, "notes_on_the_results": {"notes": ["The free electrons' plasma energy is 1.69 eV (1.6 along a, 1.0 along b and 2.2 along c). The plasmon is given for light polarised along c, where the crystal conducts best. That polarisation's ε₁ first rises through zero at 0.49 eV, but with an ε₂ of 6.9 that is too damped to count as a plasmon. The lowest zero that is sharp, or has little loss, is the plasmon at 12.03 eV.", "Up to 8 eV, the mean ε₂ of the transitions between bands has local peaks of 13 at 2.8 eV and 13 at 4.0 eV. For light polarised along c, the ε₂ of the transitions between bands first reaches 1 at 0.40 eV. A clear window, in which it stays under 1 just above the plasmon, is looked for only where the plasmon lies under 5 eV.", "At 633 nm, by axis, ε is 10 + 10i along a, 16 + 13i along b and 9.0 + 5.7i along c. Depending on the polarisation, it reflects 38% along a, 43% along b and 30% along c, a contrast of 13 points.", "Between 0.5 and 5 eV, a small sphere of it in water absorbs with its most prominent peak at 3.47 eV, where its cross-section for each volume is 25 μm² per μm³ and ε is −0.47 + 7.1i for the polarisation that absorbs most. By 5 eV that cross-section has risen further, to 46. The sphere's plasmon needs ε₁ near −3.5 and a small ε₂.", "From 0.3 eV, the lowest energy that is looked at, to 0.41 eV the crystal is hyperbolic: ε₁ is negative for one polarisation and positive for another, and in both larger in size than ε₂. The loss matters least at 0.31 eV, where ε is −9.8 + 9.8i along a, 6.8 + 3.4i along b and −28 + 15i along c. Its upper end is set by the negative ε₁, and just beyond it ε is −7.0 + 7.6i along c.", "The remaining notes are on the crystal's structure and ground state.", "The crystal lies 51 meV per atom above another structure of this formula, a measured one (COD 2230972) in space group P2_12_12_1."]}, "run_times": {"this_property": ["r²SCAN single point with independent-particle optics (6 atoms, 480 k-points, 34 empty bands): 23 min on 4 vCPUs (AMD EPYC)."]}}